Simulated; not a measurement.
{"formula": "Ce(CN2)F", "space_group": "Cmcm", "property": "orbital make-up of the electronic states", "method": {"name": "r²SCAN, with Löwdin's projections of the states", "program": "our DFT code", "known_error": "In our tests on 61 crystals, our DFT code and VASP agreed within 0.05 eV on a centre and 1 point on a share nine times in ten, but another choice of orbitals often changes a share by 10 to 60% of itself, and typically moves a centre by 0.1 eV, or by 0.3 for an early metal's d and 0.7 for a metal's p."}, "notes": ["Our DFT code projects the states on free atoms' orbitals, made orthogonal by Löwdin's method, and our own script averages over energy, so counts and shares are approximate.", "A shell's centre is the mean energy of the middle 80% of its filled states, over all its element's atoms, and its marks are the means around their 10% and 90% points. Its count includes its share of the bonds, so a formally empty shell has one too.", "What a shell has below the lowest energy that is counted, as in the 2s bands of N, O and F, is left out, so its count can be short.", "Energies are from the valence-band top, and states are counted down to −12 eV. A shell may have gaps between its marks, so its centre is a mean and needn't be a level. Weight in a distant band can pull a mark far out, and the centre too.", "The shares of the highest filled and the lowest empty state are means over any states that are degenerate with them. Those within 0.3 eV can differ, since a flatter band nearby can outweigh that state.", "Most metals' empty p shells aren't projected on, so their neighbours' counts and shares take in part of that weight.", "The d shell of Ce is wide enough to take in part of the neighbours' states, so its weight in the filled states can be too high.", "These states are calculated without spin–orbit coupling, which would split Ce 4f.", "The remaining notes are on the crystal's structure and ground state.", "r²SCAN leaves the 4f electron of trivalent Ce at the Fermi level, which can make an insulator a metal. A partly filled 4f shell has several states in r²SCAN, and a calculation can end in one that is up to 0.1 eV per atom above the lowest.", "r²SCAN can choose the wrong magnetic order, or give one to a crystal that really has none."], "caution": "The crystal's structure or ground state is in some doubt; see the notes after the results.", "values": {"filled_shells": {"Ce 5d": {"electrons_per_atom": 1.1, "centre_eV": -5.78, "lower_mark_eV": -7.9, "upper_mark_eV": -2.8}, "Ce 4f": {"electrons_per_atom": 1.2, "centre_eV": -0.27, "lower_mark_eV": -3.9, "upper_mark_eV": 0.0}, "C 2p": {"electrons_per_atom": 1.9, "centre_eV": -6.76, "lower_mark_eV": -7.5, "upper_mark_eV": -5.3}, "N 2p": {"electrons_per_atom": 3.8, "centre_eV": -5.02, "lower_mark_eV": -7.7, "upper_mark_eV": -2.5}, "F 2p": {"electrons_per_atom": 5.6, "centre_eV": -5.54, "lower_mark_eV": -6.8, "upper_mark_eV": -4.8}}, "shares_within_0.3_eV_of_the_valence_band_top_percent": {"Ce 4f": 98, "N 2p": 1}, "shares_within_0.3_eV_of_the_conduction_band_bottom_percent": {"Ce 4f": 97, "Ce 5d": 1, "N 2p": 1, "C 2p": 1}, "shares_of_the_highest_filled_state_percent": {"Ce 4f": 98, "N 2p": 1}, "shares_of_the_lowest_empty_state_percent": {"Ce 4f": 95, "C 2p": 2, "Ce 5d": 2, "N 2p": 1}}, "structure": {"cell": {"a": 3.789, "b": 8.762, "c": 7.796}, "sites": [["Ce", "4c", 0, 0.2752, 0.25], ["C", "4a", 0, 0, 0], ["N", "8f", 0, 0.131, 0.5533], ["F", "4c", 0, 0.5864, 0.25]], "relaxed_in": "r²SCAN", "starting_structure": "a calculated one from the Open Quantum Materials Database"}, "ground_state": {"method": "r²SCAN", "program": "our DFT code", "energy_above_hull_meV_per_atom": 0, "magnetic_order": "antiferromagnetic", "kind_of_order_is_decided_in_this_method": false}, "notes_on_the_results": {"notes": ["The remaining notes are on the crystal's structure and ground state.", "The magnetic order is undecided, since the lowest states are too close to rank with confidence.", "The gap depends on the order: in r²SCAN and on the same k-points, another state, with a net moment of 1.0 μB per formula unit, has a gap that is 0.17 eV narrower.", "Beside the open 4f shell of trivalent Ce, the gap in r²SCAN usually opens at the 4f levels, and one of this size was typically a third of HSE06's in our tests."]}, "run_times": {"this_property": ["Our DFT code, r²SCAN single point with density of states (20 atoms, 140 k-points, 819-point k-mesh for the density of states, spin-polarised): 4.2 min on 16 vCPUs (Intel Xeon)."]}}